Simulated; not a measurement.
{"formula": "Nb2O5", "space_group": "C2/m", "property": "infrared spectrum", "method": {"name": "r²SCAN, from the harmonic vibrations at Γ and the Born charges", "program": "dft", "known_error": "In our tests of r²SCAN on 200 measured infrared and Raman lines of 41 crystals, half of the frequencies were within 1.6% and nine in ten within 7%, soft ones worst, but no intensity was compared with a measurement."}, "notes": ["By symmetry, the optical modes are 6Ag + 3Bg, seen in Raman spectra alone; and 3Au + 6Bu, seen in infrared spectra alone.", "The lines are at their harmonic, transverse frequencies. Stability away from Γ wasn't calculated. Only some are described one by one, mostly the strongest. Intensities are areas, averaged over directions and for a mole of the formula as it's written. A relative one has the largest as 100, and is null where symmetry forbids the line. Brackets give the direction of the field that is absorbed. Only the main shares of the kinetic energy are given. A line with no motion named may still stretch bonds.", "The remaining notes are on the crystal's structure and ground state.", "The gap in r²SCAN is typically 20 to 30% too narrow, by our tests."], "caution": "The crystal's structure or ground state is in some doubt; see the notes after the results.", "structure": {"cell": {"a": 12.895, "b": 3.824, "c": 3.983, "beta": 90.7}, "sites": [["Nb", "4i", 0.1464, 0, 0.0665], ["O", "2a", 0, 0, 0], ["O", "4i", 0.1488, 0, 0.5121], ["O", "4i", 0.3152, 0, 0.996]], "relaxed_in": "r²SCAN", "starting_structure": "a calculated one from the Materials Project"}, "values": {"infrared_active_lines": 9, "strongest_line_cm-1": 706, "its_intensity_km_per_mol": 3949, "total_intensity_km_per_mol": 13858, "highest_polar_longitudinal_frequency_cm-1": 988, "lines": [{"frequency_cm-1": 125, "symmetry": "Ag", "relative_intensity": null, "raman_active": true, "kinetic_energy": "Nb 81%, O 19%"}, {"frequency_cm-1": 215, "symmetry": "Bu (⊥ b)", "relative_intensity": 28, "raman_active": false, "kinetic_energy": "O 81%, Nb 19%"}, {"frequency_cm-1": 225, "symmetry": "Au (∥ b)", "relative_intensity": 33, "raman_active": false, "kinetic_energy": "O 75%, Nb 25%"}, {"frequency_cm-1": 304, "symmetry": "Bu (⊥ b)", "relative_intensity": 4, "raman_active": false, "kinetic_energy": "O 96%"}, {"frequency_cm-1": 317, "symmetry": "Bu (⊥ b)", "relative_intensity": 25, "raman_active": false, "kinetic_energy": "O 86%"}, {"frequency_cm-1": 373, "symmetry": "Bu (⊥ b)", "relative_intensity": 38, "raman_active": false, "kinetic_energy": "O 87%"}, {"frequency_cm-1": 485, "symmetry": "Au (∥ b)", "relative_intensity": 78, "raman_active": false, "kinetic_energy": "O 95%", "motion": "stretches Nb–O"}, {"frequency_cm-1": 706, "symmetry": "Bu (⊥ b)", "relative_intensity": 100, "raman_active": false, "kinetic_energy": "O 91%", "motion": "stretches Nb–O"}, {"frequency_cm-1": 825, "symmetry": "Bu (⊥ b)", "relative_intensity": 42, "raman_active": false, "kinetic_energy": "O 99%", "motion": "stretches Nb–O"}], "all_absorbing_lines_cm-1": [154, 215, 225, 304, 317, 373, 485, 706, 825], "their_relative_intensities": [2, 28, 33, 4, 25, 38, 78, 100, 42]}, "ground_state": {"method": "r²SCAN", "program": "dft", "energy_above_hull_meV_per_atom": 8, "magnetic_order": "none"}, "notes_on_the_results": {"notes": ["The Born charges, as means over directions and each element's atoms, are 6.88 for Nb and −2.75 for O.", "The remaining notes are on the crystal's structure and ground state.", "The crystal lies 8 meV per atom above another structure of this formula, a measured one (COD 1528678) in space group C2/c."]}, "run_times": {"this_property": ["r²SCAN DFPT Γ-point phonons, permittivity and Born charges with their ground state (7 atoms, 100 k-points, 120-point k-mesh for the field's response in a reduced basis): 51 s on 16 vCPUs (AMD EPYC)."]}}